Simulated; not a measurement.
{"title": "W dissolved in TaC", "series": ["Guests in TaC, between the sites", "Guests in TaC, on the Ta site", "W in conducting carbides, between the sites", "W in conducting carbides, on a metal's site"], "method": "Plane-wave PAW DFT in our DFT code, in a neutral periodic cell of the ideal crystal, of fixed size, at 0 K, with no zero-point energy or spin–orbit coupling. The learned potential PET-OMat-S 1.0 proposed starting structures, and gives none of the values. r²SCAN relaxed them with quicker settings: a 2×2×2 k-mesh, a smearing of 0.2 eV, coarser grids, larger cores for a host's late metals, and plane waves that fade out around 390 eV. r²SCAN's energies are single points at those structures, on a 5×5×5 mesh (interpolated from a coarser one) with that cutoff at 390 eV and a search for lower electronic and magnetic states, and are extrapolated from a smearing of 0.1 eV to none. PBEsol, RPBE and optB86b-vdW gave single points on the coarse mesh, with spin only where r²SCAN has moments and with those structures stretched to each one's own lattice, and take r²SCAN's correction for the mesh. Tantalum has 13 valence electrons.", "definitions": "A solution energy is that of putting one guest atom in the crystal, and is positive where that costs energy. The guest comes from body-centred cubic W. A removed host atom goes to a reservoir at either of two limits. Each is where the host meets that pure element (body-centred cubic Ta; diamond) or, if that comes first, where the other element's vacancies cost nothing. Each method has its own limits, which are named as in r²SCAN. These are outer bounds, which ignore antisites, the host's other compounds and any that the guest would form. A relaxation volume is by how much the defect would swell a free crystal, from the cell's pressure. The strain energy is roughly what that swelling would take off the solution energy, and hasn't been taken off. A route's highest saddle includes the making of any vacancy, and so is its activation energy in equilibrium, along its easiest direction. Routes and sites that aren't listed aren't compared, and may be lower.", "known_errors": "These solution energies haven't been checked against measurements. Interstitials' barriers in compounds haven't been checked against measurements. In compounds, activation energies were on average 51% off the measured ones, and 9 of 10 were too high. That misses our mark for the values. In tests, a final mesh 1.6 times as dense moved 9 solution energies by 0.03 eV on average (0.9% of their size, and 0.06 eV at most). Cells of twice the size moved 15 solution energies by 0.05 eV on average (1.4% of their size, and 0.19 eV at most). VASP in our DFT code's place moved 9 solution energies by 0.01 eV on average (0.3% of their size, and 0.03 eV at most).", "host": {"name": "TaC", "structure": "rock salt", "space_group": "Fm-3m (225)", "r²SCAN lattice constants, Å": [4.462, 4.462, 4.462], "r²SCAN bulk modulus, GPa": 336, "supercell": "128 sites, at least 12.62 Å from their images", "formation energy, eV per atom": {"r²SCAN": -0.74, "PBEsol": -0.68, "RPBE": -0.65, "optB86b-vdW": -0.7}, "r²SCAN mean Bader charges, e": {"Ta": 2.01, "C": -2.01}, "r²SCAN chemical potentials, in eV from the pure elements'": {"Ta-rich (where C vacancies cost nothing)": {"Ta": -0.85, "C": -0.63}, "C-rich": {"Ta": -1.48, "C": 0.0}}}, "sites": {"on the Ta site": {"solution energy, eV": {"against pure Ta": {"r²SCAN": 1.94, "PBEsol": 1.74, "RPBE": 1.76, "optB86b-vdW": 1.76}, "Ta-rich (where C vacancies cost nothing)": {"r²SCAN": 1.09, "PBEsol": 0.8, "RPBE": 0.87, "optB86b-vdW": 0.96}, "C-rich": {"r²SCAN": 0.46, "PBEsol": 0.37, "RPBE": 0.46, "optB86b-vdW": 0.36}}, "agreement": "r²SCAN, PBEsol, RPBE and optB86b-vdW put its value against pure Ta from 1.74 to 1.94 eV, a spread of 10% of r²SCAN's value.", "in r²SCAN": {"guest's nearest atoms' distances, Å": {"C": [2.22, 2.23, 2.23, 2.23, 2.23, 2.23]}, "guest's Bader charge, e": 1.63, "guest's Bader volume, Å³": 11.8, "guest's moment, μB": 0.0, "relaxation volume, Å³": -1.5, "those distances in the perfect crystal, Å": {"C": [2.23, 2.23, 2.23, 2.23, 2.23, 2.23]}, "guest's distance from the site, Å": 0.01, "largest move of a host atom, Å": 0.01, "strain energy of the fixed cell, eV": 0.0, "atoms around the guest (x y z from it, Å)": "C -2.22 0.00 0.00; C 0.01 0.00 -2.23; C 0.01 0.00 2.23; C 0.01 -2.23 0.00; C 0.01 2.23 0.00; C 2.23 0.00 0.00; Ta -2.21 0.00 -2.22; Ta -2.21 0.00 2.22; Ta -2.22 -2.22 0.00; Ta -2.21 2.22 0.00; Ta 0.01 -2.22 -2.22; Ta 0.01 2.22 -2.22; Ta 0.01 2.22 2.22; Ta 0.01 -2.22 2.22; Ta 2.23 0.00 2.22; Ta 2.23 0.00 -2.22; Ta 2.23 2.22 0.00; Ta 2.23 -2.22 0.00"}}, "added, as an interstitial": {"solution energy, eV": {"r²SCAN": 11.63, "PBEsol": 11.7, "RPBE": 11.22, "optB86b-vdW": 11.44}, "agreement": "r²SCAN, PBEsol, RPBE and optB86b-vdW put it from 11.22 to 11.70 eV, a spread of 4% of r²SCAN's value.", "in r²SCAN": {"form": "The guest lies off the sites, 1.21 Å from the nearest. Empty or shared site: Ta (1.2 Å from the guest). An atom of Ta (2.3 Å from the guest) lies off the sites, 2.02 Å from an atom of C.", "guest's nearest atoms' distances, Å": {"C": [1.98, 1.98, 1.99], "Ta": [2.27, 2.57]}, "guest's Bader charge, e": 0.77, "guest's Bader volume, Å³": 12.3, "guest's moment, μB": 0.0, "relaxation volume, Å³": 27.9, "atoms around the guest (x y z from it, Å)": "C -1.76 0.65 -0.64; C 0.65 -1.76 -0.64; C 0.65 0.65 1.76; Ta 1.32 1.32 -1.30; Ta -1.73 -1.73 -0.79; Ta -1.73 0.81 1.74; Ta 0.81 -1.73 1.74; C -1.53 -1.53 1.54; C 0.75 0.75 -3.15; Ta -1.50 0.69 -2.89; Ta 0.70 -1.50 -2.89; C 0.74 3.17 -0.73; C 3.17 0.74 -0.73; Ta -1.50 2.90 -0.68; Ta 2.90 -1.50 -0.68; Ta 2.91 0.70 1.52; Ta 0.70 2.91 1.52", "strain energy of the fixed cell, eV": 0.58}}}, "compared": {"Ta-rich (where C vacancies cost nothing)": {"lowest of these sites": {"r²SCAN": "Ta site", "PBEsol": "Ta site", "RPBE": "Ta site", "optB86b-vdW": "Ta site"}, "each route's highest saddle over the guest on its lowest site, eV": {"as an interstitial": {"r²SCAN": 11.1, "PBEsol": 11.43, "RPBE": 10.9, "optB86b-vdW": 11.02}, "by Ta vacancies": {"r²SCAN": 7.45, "PBEsol": 8.42, "RPBE": 7.21, "optB86b-vdW": 8.06}}, "lowest of these routes": {"r²SCAN": "by Ta vacancies", "PBEsol": "by Ta vacancies", "RPBE": "by Ta vacancies", "optB86b-vdW": "by Ta vacancies"}}, "C-rich": {"lowest of these sites": {"r²SCAN": "Ta site", "PBEsol": "Ta site", "RPBE": "Ta site", "optB86b-vdW": "Ta site"}, "each route's highest saddle over the guest on its lowest site, eV": {"as an interstitial": {"r²SCAN": 11.73, "PBEsol": 11.86, "RPBE": 11.32, "optB86b-vdW": 11.61}, "by Ta vacancies": {"r²SCAN": 6.82, "PBEsol": 7.99, "RPBE": 6.79, "optB86b-vdW": 7.46}}, "lowest of these routes": {"r²SCAN": "by Ta vacancies", "PBEsol": "by Ta vacancies", "RPBE": "by Ta vacancies", "optB86b-vdW": "by Ta vacancies"}}}, "run_times": ["r²SCAN relaxation of the perfect supercell, in our DFT code (128 atoms): 65 s on 16 vCPUs (AMD EPYC).", "r²SCAN single points at the full cutoff, on the fine mesh with a search for lower electronic states, and on the coarse mesh, in our DFT code, 5 runs (128 to 129 atoms): 633 to 827 s each on 16 vCPUs (AMD EPYC, Intel Xeon).", "single points in PBEsol, RPBE, optB86b-vdW, in our DFT code, 3 runs (128 to 129 atoms): 100 to 520 s each on 8 vCPUs (AMD EPYC).", "relaxations of a reference crystal or molecule in each functional, in our DFT code, 8 runs (1 to 8 atoms): 4 to 12 s each on 8 vCPUs (AMD EPYC).", "a search for single sites' forms with the learned potential PET-OMat-S 1.0, which only proposes structures (128 atoms): 106 s on 4 vCPUs (AMD EPYC).", "r²SCAN relaxations of one site, in our DFT code (128 atoms): 224 s on 8 vCPUs (AMD EPYC).", "a search for forms and paths with the learned potential PET-OMat-S 1.0, which only proposes structures (129 atoms): 774 s on 8 vCPUs (Intel Xeon).", "a stretch of the search for the lowest path, which is many r²SCAN relaxations and elastic bands, in our DFT code, 2 runs (129 atoms): 196 to 3,025 s each on 16 vCPUs (AMD EPYC).", "single points in HSE06, in our DFT code (129 atoms): 41 s on one H200."]}